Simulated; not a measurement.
{"formula": "AgInF4", "space_group": "P2_1/c", "property": "lattice thermal conductivity", "of": {"temperature_K": 300}, "method": {"name": "the phonons' Boltzmann equation with three-phonon, four-phonon and isotope scattering, and wave-like tunnelling between branches, on forces from r²SCAN", "program": "The DFT code, phono3py 4.13 and FourPhonon 1.3, with our own scripts for the force constants", "known_error": "In our tests near 300 K, some in PBEsol, crystals that were too anharmonic for this method or had imaginary modes came out at 0.3 to 4 times the measured value."}, "notes": ["The crystal is taken as perfectly ordered, and any mixing of its elements on one kind of site, as in a solid solution, would usually lower the conductivity, and greatly if their masses differ widely.", "Wavevectors q are in the reciprocal axes of the conventional cell.", "The remaining notes are on the crystal's structure and ground state.", "r²SCAN puts Cu's and Ag's filled d levels too high, so such a compound's gap is typically 1 to 2 eV too narrow, and can close."], "caution": "Some of these results are doubtful; see the notes after them.", "structure": {"cell": {"a": 5.882, "b": 5.336, "c": 5.649, "beta": 97.83}, "sites": [["Ag", "2a", 0, 0, 0], ["In", "2d", 0.5, 0, 0.5], ["F", "4e", 0.1866, 0.1479, 0.3856], ["F", "4e", 0.384, 0.6804, 0.2945]], "relaxed_in": "r²SCAN", "starting_structure": "a calculated one from the Open Quantum Materials Database"}, "values": {"conductivity_W_per_m_K": null}, "ground_state": {"method": "r²SCAN", "program": "dft", "energy_above_hull_meV_per_atom": 18, "magnetic_order": "none"}, "notes_on_the_results": {"notes": ["The conductivity isn't settled, since at 300 K the calculated widths of its phonons are on average 17.7% of their frequencies, counting none as over 100%, and we trust this perturbation theory only up to 8%. Without four-phonon scattering, whose calculated rates are unsure once they are so high, the mean width would be 8.8%. The fitted force constants give no imaginary phonon.", "The solution itself came to 0.79 W/(m K), as a mean over directions. That and the figures below may be far off, and count as no values. In our tests, crystals that were too anharmonic mostly came out at 0.4 to 0.9 times their measured conductivities, but CuI at 4 times. The force constants were fitted to the forces in 118 randomly displaced supercells, with Born charges found by perturbation theory with r²SCAN.", "By direction, the solution came to 0.61 W/(m K) along a, 0.89 along b and 0.87 along c.", "The heat capacity is 2.50 MJ/(m³ K). In displacements as large as classical thermal motion's, the cubic forces are 24% of the harmonic ones. The strongest bonds set that figure, which says little of a loosely held atom. Over all the modes, most of which carry little heat, the phonons' widths are on average 17.7% of their frequencies, and would be 8.8% without four-phonon scattering. Four-phonon collisions make 32% of the scattering of those that carry the heat.", "Half of the heat is carried by phonons below 110 cm⁻¹, and nine tenths below 424, in a spectrum that reaches 551 and whose widest gap runs from 338 to 377. Half is carried by free paths of over 0.48 nm, in modes that hold 13% of the heat capacity. Half is carried by phonons that are faster than 1.5 km/s, and half by those that live longer than 0.35 ps. These medians follow whichever modes still carry the heat, so more scattering can raise them.", "By frequency, in steps of 50 cm⁻¹ from zero, the shares of the heat are 24, 23, 15, 8, 5, 6, 4, 2 and 10%, with 4% above 450. By branch, counted from the lowest at each wavevector, the first 6 carry 7, 7, 4, 5, 4 and 5%, and the other 30 together 69%.", "These are the 8 modes with the largest shares of the heat on this mesh of 729 wavevectors, each with its number of equivalent wavevectors, its frequency, speed and lifetime, and their joint share: branch 2 at q = (1/9, 1/9, 0), ×4, 21 cm⁻¹, 2.5 km/s, 6.0 ps, 2.2%; branch 2 at q = (0, 1/9, 0), ×2, 19 cm⁻¹, 2.5 km/s, 8.2 ps, 1.9%; branch 1 at q = (0, 1/9, 1/9), ×4, 15 cm⁻¹, 1.8 km/s, 7.2 ps, 1.5%; branch 3 at q = (0, 0, 1/9), ×2, 26 cm⁻¹, 4.1 km/s, 2.1 ps, 1.2%; branch 1 at q = (1/9, 0, −1/9), ×2, 14 cm⁻¹, 1.6 km/s, 11 ps, 1.0%; branch 1 at q = (1/9, 0, 0), ×2, 9 cm⁻¹, 1.8 km/s, 8.3 ps, 0.8%; branch 2 at q = (0, 1/9, 1/9), ×4, 17 cm⁻¹, 1.6 km/s, 4.2 ps, 0.7%; branch 1 at q = (0, 1/9, 0), ×2, 13 cm⁻¹, 1.7 km/s, 5.4 ps, 0.6%. The modes nearest Γ also stand for the longer waves that the mesh misses, so their shares, and those of the lowest frequencies, depend on the mesh. The four-phonon rates are sampled at random, so the lifetime and share of a mode that is scattered mostly that way can be far off.", "It would be 30% higher without four-phonon scattering, the same with one isotope of each element, and the same by relaxation times. Tunnelling between modes gives 57% of it, or 0.45 W/(m K), which is left out of the shares of the heat above. Our own correction for the longest sound waves, which phono3py's mesh samples poorly, gives 2% of the conductivity. In grains of 100 nm, whose walls scatter every phonon, it is 0.79 W/(m K), or 100% as much. That includes 0.45 W/(m K) of tunnelling, which was calculated again with the walls' scattering added to the modes' widths. Of the heat in those grains, tunnelling aside, half is carried below 113 cm⁻¹ and nine tenths below 425, and the lowest three branches carry 17%. With tunnelling, the conductivity within such a grain is 0.61 W/(m K) along a, 0.88 along b and 0.86 along c. Tunnelling isn't calculated again for the mean values without four-phonon scattering and with one isotope of each element, but is held at 0.45 W/(m K).", "By the fitted force constants, the lowest optical mode at Γ is 29 cm⁻¹, with 89% of its kinetic energy on Ag; and the lowest mode of the waves that double the cell, at q = (1/2, 1/2, 1/2), is 20 cm⁻¹, with 89% of its kinetic energy on Ag. Under 40 cm⁻¹ the fit can be off by tens of cm⁻¹, and can hide a weak instability. A mode can be low because its atoms are heavy, so these shares needn't show which atom is held most loosely.", "At 300 K its phonons are strongly damped. Heat then also shifts their frequencies, which is left out, and can change the value by a third or more.", "A separate calculation of its harmonic spectrum, by frozen waves, found no imaginary mode at its own wavevectors."]}, "run_times": {"this_property": ["Drawing of randomly displaced supercells: 2 s on 4 vCPUs (AMD EPYC).", "r²SCAN single point, 96 runs: from 7 s (48 atoms, 9 k-points) to 23 s (60 atoms, 12 k-points) on 16 vCPUs, summing to 19 min.", "r²SCAN single point, 26 runs: from 14 s (36 atoms, 9 k-points) to 22 s (48 atoms, 2×2×2 k-mesh) on 4 vCPUs (AMD EPYC), summing to 8.2 min.", "r²SCAN DFPT permittivity and Born charges with their ground state (12 atoms, 126 k-points, further k-points of its own for the field's response): 63 s on 16 vCPUs (AMD EPYC).", "phono3py and FourPhonon, phonon Boltzmann transport with three-phonon scattering and randomly sampled four-phonon processes, after a fit of force constants to given forces (12 atoms, 729 three-phonon q-points): 7.7 min on 16 vCPUs (AMD EPYC).", "Together these used 8.1 vCPU-hours."]}}